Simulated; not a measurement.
{"formula": "WSb2O6", "space_group": "P-1", "property": "point defect", "of": {"defect": "Sn on Sb's site", "site": ["Sb", "2i", 0.3787, 0.9235, 0.3335]}, "method": {"name": "HSE06 supercell at one k-point, with the atoms held where r²SCAN left them after a search in PBEsol, and corrected for its size", "program": "VASP 6.6.1, with our DFT code for the band gap and the permittivities, and pydefect 0.10.1 for the correction"}, "notes": ["Only the nearest neighbours are listed, so longer bonds may be left out.", "In such a compound of W, HSE06's gap may be too wide as well as too narrow, and the levels' depths err with it.", "The remaining notes are on the crystal's structure and ground state.", "The gap in r²SCAN is typically 20 to 30% too narrow, by our tests."], "values": {"host_band_gap_eV": 2.44, "stable_charges": [1, -1], "further_charges_may_be_stable": true, "transition_levels": [{"charges": "+1/-1", "above_valence_band_eV": 1.24, "below_conduction_band_eV": 1.21}]}, "structure": {"cell": {"a": 7.471, "b": 7.501, "c": 10.252, "alpha": 70.81, "beta": 71.17, "gamma": 83.31}, "sites": [["W", "2i", 0.2277, 0.2714, 0.0107], ["W", "2i", 0.2681, 0.7734, -0.0002], ["Sb", "2i", 0.0683, 0.1255, 0.671], ["Sb", "2i", 0.1279, 0.5683, 0.6682], ["Sb", "2i", 0.3787, 0.9235, 0.3335], ["Sb", "2i", 0.425, 0.374, 0.3319], ["O", "2i", 0.0246, 0.7439, 0.9432], ["O", "2i", 0.0895, 0.7337, 0.1866], ["O", "2i", 0.1241, 0.8023, 0.434], ["O", "2i", 0.1942, 0.3774, 0.5635], ["O", "2i", 0.2424, 0.0895, 0.1852], ["O", "2i", 0.2504, 0.4747, 0.0599], ["O", "2i", 0.2453, 0.0253, 0.9435], ["O", "2i", 0.2659, 0.4031, 0.813], ["O", "2i", 0.3079, 0.1173, 0.4354], ["O", "2i", 0.3833, 0.69, 0.5626], ["O", "2i", 0.4011, 0.7576, 0.8147], ["O", "2i", 0.4749, 0.7541, 0.0577]], "relaxed_in": "r²SCAN", "starting_structure": "a calculated one from the Materials Cloud three-dimensional crystals database, as copied in the data set Massive Atomic Diversity"}, "ground_state": {"method": "r²SCAN", "program": "our DFT code", "energy_above_hull_meV_per_atom": 0, "magnetic_order": "none"}, "notes_on_the_results": {"notes": ["Charges from +1 to −1 were calculated, in a supercell of 72 atoms whose images lie 10.0 Å apart. There, at one mean-value k-point, away from Γ, VASP relaxed ten defect structures with PBEsol, and then, with r²SCAN, the best at each charge that the defect held. A relaxation stops, often at its first step in the second functional, once it is predicted to gain under 4 meV more in the first or 8 meV in the second, and that gain is counted. One that runs out of steps may have up to 50 meV left. The size correction (after Kumagai and Oba) uses a static permittivity of 19 to 76 by axis. Of three sites it is on the one that is lowest at a charge of −1, by 0.02 and 0.03 eV in PBEsol. Its other charges were started only there, and on another site its levels may differ. Of the four sites that Sb has, only three were calculated.", "VASP then ran HSE06 on three of the defect's structures and on the perfect cell, with the atoms held. Those are the states that were stable in r²SCAN or might become so, and the hybrid hasn't tested any other charge. The valence-band top is the perfect cell's highest level, moved by r²SCAN's step from its k-point to the true top, and the gap of 2.4 eV is HSE06's by our DFT code. These values leave out spin–orbit coupling, which narrows the ground state's gap by 0.02 eV.", "As the Fermi level rises through the gap, the defect's charge goes from +1 to −1. (+1/−1) lies 1.24 eV above the valence-band top and 1.21 eV below the conduction-band bottom. It takes more than one electron at once, but there the charge 0 lies 0.01 eV higher, so near that a negative U isn't shown.", "Counting from the valence-band top, the study from r²SCAN's energies, in the same gap, has (+1/0) at 1.18 eV; (0/−1) at 1.21 eV.", "At a charge of −1, it has 4 O at 2.14 to 2.40 Å, where Sb had 4 O at 1.99 to 2.43 Å. At a charge of +1, it has 5 O at 1.98 to 2.30 Å, where Sb had 4 O at 1.99 to 2.43 Å, and lies 0.3 Å off the site."], "on_the_method": {"known_error": "Twenty donors' levels were 0.13 eV from measured ones on average, but the eight deeper than 0.1 eV were 0.3 off and the worst 1.2."}}, "run_times": {"this_property": ["Our DFT code, r²SCAN single point (36 atoms, 18 k-points): 23 s on 4 vCPUs (Intel Xeon 6975P-C).", "Our DFT code, HSE06 single point (36 atoms, 18 k-points): 93 s on 32 vCPUs (AMD EPYC).", "Our DFT code, r²SCAN single point with band energies (36 atoms, 45 k-points, bands at 4 k-points): 56 s on 4 vCPUs (Intel Xeon 6975P-C).", "Our DFT code, r²SCAN DFPT Γ-point phonons, permittivity and Born charges with their ground state (36 atoms, 40 k-points, further k-points of its own for the field's response): 6.6 min on 16 vCPUs (AMD EPYC).", "Our DFT code, r²SCAN DFPT Γ-point phonons with their ground state (36 atoms, 140 k-points): 23 min on 16 vCPUs (AMD EPYC).", "pydefect, finite-size charge corrections, 11 runs: 2 to 3 s each on 4 vCPUs, summing to 29 s.", "Its runs, timed or not, include those on the perfect crystal, and the semilocal search for the defect's structures."]}}